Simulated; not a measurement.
{"title": "ClF₃ breaking its Cl–F bond, on bare cubic TaN(100), distorted", "sort": "an etchant's dissociation", "process": "chemical etching, by neutral molecules or atoms in a vacuum, with no ions, light or solvent", "equation": "the surface + ClF₃(g) → Cl (on 1 Ta) + 3 F (each on 1 Ta)", "notation": "A star marks an atom that is bound to the rest of the solid, a dot a dangling bond, and (g) one molecule or atom in the gas.", "surface": "bare cubic TaN(100), distorted.", "molecules": ["ClF₃, chlorine trifluoride"], "series": [{"series": "A molecule breaks one of its bonds on a bare surface (the surface: bare cubic TaN(100), distorted)", "what_changes": "the etchant", "here": "ClF₃"}, {"series": "A molecule breaks one of its bonds on a bare surface (the etchant: ClF₃)", "what_changes": "the surface and its site", "here": "bare cubic TaN(100), distorted"}], "method": {"slab": "The slab was cut from the bulk crystal, with 3 atomic layers. The lowest is held at the bulk's places. The best arrangements from annealing with the learned potential PET-MAD-S were at most 0.01 eV lower in DFT. For this record DFT relaxed all but the 32 held atoms of the slab's 96 (Ta₄₈N₄₈), in a periodic cell of 12.41 by 12.41 Å at 90° (1.54 nm²) that is 22.5 Å high.", "dft": "Plane-wave PAW DFT, with a cutoff of 570 eV (around which the plane waves fade out), a 3×3 mesh of k-points centred on Γ, Gaussian smearing of 0.2 eV and a dipole correction. Each gas is one molecule in a box, at the same cutoff. Structures were converged on r²SCAN+rVV10's own forces, to 0.03 eV/Å unless a doubt says otherwise, by our optimiser, in which a learned potential only chooses the next point. Each energy is then a single point with a search for lower electronic states, magnetic ones included. The values in rev-vdW-DF2 and RPBE are such single points on r²SCAN+rVV10's structures, and not those methods' own minima or saddles. RPBE has no dispersion term, so can put a state that dispersion binds, as it does a large adsorbed molecule, far too high.", "search": "Paths were searched with the potential PET-MAD (PET-MAD-S 1.6, learned from r²SCAN without spin), with D3(BJ) added. From 16 choices of reacting atoms it relaxed 80 poses with the bonds half made, tried to climb from 2 of them to saddles, and drove the bonds from 10 other starts, and found 10 paths, repeats included. The choices were of these sorts: with only F drawn to Ta; with F drawn to Ta and Cl to N; with F drawn to Ta and Cl to Ta. One of the lowest paths was then tried in DFT. A lower path, or another reaction altogether, may exist. Any barrier between the gas and the path's start wasn't searched for in DFT. Beside those counts, a second search from 20 new starts, with another learned potential, offered DFT no further path. The lowest product was sought from poses of the whole gas, and then by 809 relaxations in another learned potential, with the fragments set down at random sites or as in like cases' products. DFT relaxed 1 of the forms that those searches gave. The times that are listed leave out those searches' runs on the potentials.", "zero_point_terms": "They are harmonic, from the vibrations of 14 atoms at and around the reacting bonds, with all the others held.", "warnings": "The optimiser's points go through the program's interface for dynamics, which can warn of a trajectory's energy whenever the search jumps to an unrelated structure. A real change of electronic state at a given structure shows against its single point, and is then listed as a doubt."}, "known_errors": ["This sort of step hasn't been checked against measurements. Where 17 saddles from the same search were set against experiments, mostly for small molecules on silicon and metals, r²SCAN+rVV10's energy from the gas was off by 0.38 eV on average (70% of their mean size), and too low in 16. In a related check of 14 measured bonds of H, O, Cl and I atoms to metals, r²SCAN+rVV10 overbound by a mean 12% (28% in the four with a halogen), where RPBE erred by 5%.", "In a random 44 steps with a whole barrier, a harder search from another seed moved that by a mean 0.04 eV (3%), and lowered no highest saddle by over 0.05 eV, but in two it found only a barrier 0.3 or 0.5 eV (5 or 48%) higher. Of eight with a partial or stray path, it lowered one by 1.05 eV (75% of those barriers' mean). Of 11 with no barrier, it gave a saddle in one. ", "Energies are electronic ones, extrapolated to no smearing, with no zero-point, thermal or entropy terms and no spin–orbit coupling. They hold for this slab and coverage, and the slab's size wasn't varied for this case."], "doubts": ["Real cubic TaN has vacancies. This perfect, thin slab distorts, which lifts one top N in four and lowers the energy by about 0.17 eV for each top Ta. That pattern is this cell's, not a measured one, and an adsorbate can change it.", "Some of these results are doubtful; see the notes after them."], "reacting_bonds": {"mechanism_searched": "One Cl–F bond parts. The halves were drawn towards open atoms of the surface, but are free to end anywhere, or to part further.", "site_and_mechanism": "with F drawn to Ta and Cl to N", "bonds_to_break": ["F98–Cl97"], "pairs_that_the_search_drew_together": ["Ta65–F98", "N84–Cl97"]}, "outcome": "No barrier was found along this path. DFT followed it downhill to the reacted state. It starts 1.48 eV below the reactants apart, with the gas's nearest atom 3.4 Å from one of the surface's. The lowest product found with the same fragments as the path's end is another form of Cl (on 1 Ta) + 3 F (each on 1 Ta). A separate search gave no usable product with just one of the gas's bonds parted.", "values": [{"quantity": "barrier from the path's start to its end", "definition": "No saddle was found, in r²SCAN+rVV10. The other methods didn't test that.", "eV": {"r²SCAN+rVV10": 0.0}}, {"quantity": "reaction energy", "definition": "The energy of the path's end less that of the reactants apart. It's negative where the step releases energy. The product is the minimum in which this path ends, and may not be the lowest.", "eV": {"r²SCAN+rVV10": -15.65, "rev-vdW-DF2": -14.19, "RPBE": -13.2}, "agreement": "The slab's 2 methods with dispersion agree on the sign, and span 1.46 eV, or 9% of r²SCAN+rVV10's value. RPBE, without dispersion, has the same sign as r²SCAN+rVV10.", "zero_point_term_to_add_eV": {"r²SCAN+rVV10": 0.03}}, {"quantity": "reaction energy to the lowest product found", "definition": "The energy of splitting into the same fragments, to the lowest product of a separate search over sites and conformers, which a learned potential proposed and DFT relaxed. No path to that product was calculated. This case's series take this value. In it Cl97 is bonded to Ta80; F98 is bonded to Ta78; F99 is bonded to Ta69; F100 is bonded to Ta71.", "eV": {"r²SCAN+rVV10": -15.99, "rev-vdW-DF2": -14.6, "RPBE": -13.81}, "agreement": "The slab's 2 methods with dispersion agree on the sign, and span 1.39 eV, or 9% of r²SCAN+rVV10's value. RPBE, without dispersion, has the same sign as r²SCAN+rVV10."}], "notes": ["In rev-vdW-DF2 the atoms' moments differ much from r²SCAN+rVV10's in the surface before the step and the path's end.", "In RPBE the atoms' moments differ much from r²SCAN+rVV10's in the surface before the step and the path's end."], "states": {"about": "All of these are r²SCAN+rVV10's, unless a key names another method. An atom's number is its place in the cell, and a bonded neighbour is any atom within about 1.3 times the sum of the covalent radii, which at a saddle can be a mere contact. Energies count from the surface before the step, with any arriving gas far away. Atoms' moments are Hirshfeld's. Where a molecule has no bound empty level, its LUMO is a state of its box. A d band's centre is taken from 10 eV below the Fermi level to 5 eV above. The dipole is the whole cell's, and is positive where its positive end is on top.", "in_order": [{"state": "the surface before the step", "is": "a minimum", "bonded_neighbours_Å": {"Ta65": "N49 2.13, N81 2.15, N84 2.21, N93 2.26, N96 2.31", "N84": "Ta72 2.19, Ta69 2.19, Ta68 2.21, Ta65 2.21, Ta37 2.36"}, "bader_charges_e": {"Ta65": 1.81, "N84": -1.76}, "moments_muB": {"cell": 0.12, "Ta65": 0.01, "N84": 0.0}, "work_function_eV": 3.34, "d_band_centres_from_the_fermi_level_eV": {"Ta65": -0.02}, "dipole_e_Å": 0.33}, {"state": "the arriving gas", "is": "a molecule of ClF₃", "lengths_Å": {"F98–Cl97": 1.71}, "bonded_neighbours_Å": {"Cl97": "F99 1.61, F98 1.71, F100 1.71", "F98": "Cl97 1.71"}, "bader_charges_e": {"Cl97": 1.31, "F98": -0.47}, "homo_lumo_gap_eV": {"r²SCAN+rVV10": 3.45}}, {"state": "the path's start", "is": "no minimum, but the point from which DFT's free relaxation began, as the potential's search placed it", "energy_eV": -1.48, "lengths_Å": {"F98–Cl97": 1.89, "Ta65–F98": 3.36, "N84–Cl97": 3.69}, "other_bonds_since_the_reactants": "Cl97–F99 parted"}, {"state": "the path's end", "is": "a minimum", "energy_eV": -15.65, "lengths_Å": {"F98–Cl97": 3.33, "Ta65–F98": 1.88, "N84–Cl97": 3.31}, "bonded_neighbours_Å": {"Ta65": "F98 1.88, N84 2.18, N96 2.20, N81 2.24, N49 2.28, N93 2.31", "N84": "Ta69 2.16, Ta72 2.17, Ta65 2.18, Ta68 2.18, Ta37 2.25", "Cl97": "Ta68 2.36", "F98": "Ta65 1.88"}, "bader_charges_e": {"Ta65": 2.31, "N84": -1.78, "Cl97": -0.61, "F98": -0.67, "sum over the atoms from the gas": -2.62}, "moments_muB": {"cell": -0.21, "Ta65": 0.0, "N84": 0.0, "Cl97": 0.0, "F98": 0.0}, "work_function_eV": 4.47, "dipole_e_Å": -0.68, "other_bonds_since_the_reactants": "Ta68–Cl97, Ta69–F99 and Ta72–F100 formed, and Cl97–F99 and Cl97–F100 parted"}]}, "structures": {"about": "Positions in Å of the reacting groups and the atoms that hold them, with the vacuum along +z. The minima and saddles are r²SCAN+rVV10's. The slab is periodic in its plane, so two bonded atoms may be printed a cell apart.", "the path's start": "Ta37 6.08 3.23 8.17; N49 4.46 4.84 8.13; Ta65 4.71 4.60 10.24; Ta68 4.63 1.58 10.21; Ta69 7.72 4.68 10.20; Ta72 7.80 1.50 10.18; N81 6.19 6.23 10.49; N84 6.25 3.06 10.47; N93 3.13 6.18 10.49; N96 3.07 3.12 10.49; Cl97 5.94 3.03 14.15; F98 4.72 4.37 13.60; F99 6.65 4.33 15.71; F100 7.09 1.73 14.51", "the path's end": "Ta37 6.18 3.29 8.15; N49 4.41 4.68 8.12; Ta65 4.70 4.60 10.39; Ta68 4.60 1.61 10.35; Ta69 7.68 4.65 10.36; Ta72 7.75 1.50 10.36; N81 6.20 6.26 10.36; N84 6.23 3.05 10.39; N93 3.07 6.23 10.31; N96 3.03 3.17 10.47; Cl97 4.47 1.45 12.70; F98 4.67 4.75 12.26; F99 7.77 4.71 12.25; F100 7.84 1.44 12.25"}, "notes_on_the_results": {"doubts": ["By the path's end, Cl97–F99 and Cl97–F100 parted too. The search didn't ask for that, and the energies include it.", "The program warned of the electronic state or energy of the path's start (unconfirmed state).", "The program warned of the electronic state or energy of the path's end (changed order, unconfirmed state)."]}, "run_times": ["search for the step's paths with the learned potential PET-MAD and D3(BJ) (100 atoms): 926 s on 16 vCPUs (AMD EPYC).", "starts for a second search with the learned potential PET-MAD and D3(BJ) (100 atoms): 252 s on 8 vCPUs (AMD EPYC).", "searches for saddles and their ends with a learned potential, and not DFT (100 atoms): 10 s on one shared H100.", "r²SCAN+rVV10 relaxation, with the learned potential PET-MAD choosing the steps (96 atoms): 476 s on 16 vCPUs (Intel Xeon).", "a run of the DFT code that needed more memory (96 atoms): 2,052 s on 16 vCPUs (AMD EPYC).", "r²SCAN+rVV10 single point, with a search for lower electronic states, 4 runs (96 to 100 atoms): 2,687 to 7,403 s each on 32 vCPUs (AMD EPYC, Intel Xeon, Intel Xeon 6975P-C).", "r²SCAN+rVV10 relaxation of a molecule in the DFT code, with the learned potential PET-MAD choosing the steps (4 atoms): 16 s on 8 vCPUs (AMD EPYC).", "r²SCAN+rVV10 single point of a molecule in the DFT code, with a search for lower electronic states (4 atoms): 16 s on 8 vCPUs (AMD EPYC).", "r²SCAN+rVV10 search for saddles and their ends in the DFT code, with the learned potential PET-MAD choosing the steps (100 atoms): 14,247 s on 32 vCPUs (Intel Xeon).", "r²SCAN+rVV10 relaxation, with the learned potential PET-MAD choosing the steps (100 atoms): 7,261 s on 32 vCPUs (Intel Xeon 6975P-C).", "rev-vdW-DF2 single point, with a search for lower electronic states, 3 runs (96 to 100 atoms): 475 to 936 s each on 32 vCPUs (AMD EPYC, AMD EPYC 9755, Intel Xeon).", "RPBE single point, with a search for lower electronic states, 3 runs (96 to 100 atoms): 919 to 2,846 s each on 32 vCPUs (AMD EPYC 9755, Intel Xeon).", "rev-vdW-DF2 single point of a molecule in the DFT code, with a search for lower electronic states (4 atoms): 15 s on 8 vCPUs (AMD EPYC).", "RPBE single point of a molecule in the DFT code, with a search for lower electronic states (4 atoms): 6 s on 8 vCPUs (AMD EPYC).", "r²SCAN+rVV10 force constants by finite differences in the DFT code (100 atoms): 9,796 s on 32 vCPUs (AMD EPYC).", "r²SCAN+rVV10 force constants by finite differences in the DFT code (4 atoms): 137 s on 8 vCPUs (Intel Xeon).", "r²SCAN+rVV10 force constants by finite differences in the DFT code (96 atoms): 4,779 s on 16 vCPUs (AMD EPYC)."]}